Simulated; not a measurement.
{"reaction": "Ga(tBu)Cl2 → GaHCl2 + Me2C=CH2", "what": "β-Hydride elimination from tBu in (tert-butyl)dichlorogallium, in the gas", "ligands": {"tBu": "tert-butyl"}, "about": "Each species is calculated as one uncharged molecule in vacuum, in its lowest form found, whatever its form in a real solid, liquid or vapour. Molecules are chosen to fill series, and some have never been made.", "series": ["β-Hydride elimination from tBu in M(tBu)Cl2, in the gas", "β-Hydride elimination from X in GaCl2X, in the gas", "β-Hydride elimination from tBu in Ga(tBu)Z2, in the gas"], "method": {"program": "The DFT code, in Gaussian basis sets, with all electrons and scalar relativity (X2C).", "structures": "Shapes, conformers and spins were searched with the learned potential OrbMol-v2. The lowest few of each spin were then relaxed in PBE0-D3(BJ), which also gave the harmonic vibrations. That used x2c-TZVPPall on C and H, and the energies' basis on other atoms.", "energies": "Single points on those structures, each with a search for lower electronic states, in x2c-TZVPPall (quadruple zeta from K on) with added diffuse functions, and with no counterpoise correction. Open shells are unrestricted, and so is a singlet where that lowers it. Each species has the spin that is lowest in ωB97M-V, which is the main method. ωB97M(2) is a double hybrid.", "CCSD(T)": "On restricted Hartree–Fock orbitals, in x2c-TZVPPall, plus MP2's change on going to x2c-QZVPPall with added diffuse functions. Hf to Hg instead have cc-pwCVTZ-PP and cc-pwCVQZ-PP, with core potentials. The valence is correlated, with any shells just under it, and the rest is frozen. It isn't extrapolated to a complete basis.", "thermal_terms": "An ideal gas at 1 bar, of rigid rotors with PBE0-D3(BJ)'s unscaled harmonic vibrations. The entropy of modes under about 100 cm⁻¹ is damped by Grimme's formula. Only one conformer counts, so entropies and free energies of floppy molecules are rough. All the methods share these terms, and the spin–orbit shift.", "charges_and_bond_orders": "Intrinsic charges and spin populations come from the DFT code's own form of intrinsic atomic orbitals, and bond orders are Wiberg–Mayer indices in similar orbitals.", "spin_orbit_coupling": "Only degenerate radicals' first-order lowering is counted, from their PBE0 orbitals, or for a free atom from the DFT code's built-in PBE atom."}, "check_against_measurements": "This kind of step is unchecked, as the check had no such case. On 16 measured enthalpies of reductive elimination (of H2, CH4, SiH4 or a halogen, mostly from groups 13 and 14), ωB97M-V is off by a mean of 11 kJ/mol (3.7%), and passes the marks that were set beforehand.", "check_of_the_search": "Of 139 random reactions that were searched again, with 2.5 times the effort and other random starts, 0 of 263 species and 2 of 32 saddles came out over 4 kJ/mol lower. The largest fall in a barrier was 41 kJ/mol (13%). The reaction enthalpies moved by a mean of 0.1 kJ/mol (0.04%). That leaves out 1 whose repeat hadn't ended.", "products_less_reactants": {"enthalpy_at_298_K_kJ_per_mol": {"ωB97M-V": 98.9, "PBE0-D3(BJ)": 109.4, "r²SCAN-D4": 102.0, "ωB97M(2)": 103.1, "CCSD(T)": 102.9}, "agreement": "The 5 values agree on its sign. They span 10 kJ/mol, or 11% of ωB97M-V's.", "its_parts_kJ_per_mol": {"ωB97M-V electronic energy": 115.2, "spin–orbit shift": 0.0, "PBE0-D3(BJ) zero-point energy": -16.3, "heating to 298 K": 0.1}, "PBE0-D3(BJ)_entropy_at_298_K_J_per_mol_K": 161, "ωB97M-V_Gibbs_energy_at_1_bar_kJ_per_mol": {"298 K": 51, "500 K": 16, "700 K": -18}, "D3(BJ)_dispersion's_part_of_PBE0's_value_kJ_per_mol": 14.9}, "barrier": {"path": "One step, in the reactant's spin, in which a hydrogen moves from the ligand's β carbon to the centre, through a four-membered ring. No other mechanism was searched, and one may be faster.", "search": "It's the lowest found in 16 tries with the learned potential OrbMol-v2, refined in PBE0-D3(BJ). It was followed downhill to both sides in PBE0-D3(BJ) too.", "check_against_measurements": "A check on 9 measured activation energies (of β-hydride elimination from alkyls of B, Al and Ga, and of the decay of SiH4, Si2H6 and GeH4) missed its marks, as only 5 gave a saddle in PBE0. With ωB97M-V added for such saddles, 9 of the same cases give one, and ωB97M-V is off by a mean of 10 kJ/mol (6.3%), and most on Si2H6, whose saddle lies under its products. Its changes between like molecules are 83% off, and too few are clear for a verdict.", "from_the_separate_reactants_to_the_saddle_without_tunnelling": {"enthalpy_at_298_K_kJ_per_mol": {"ωB97M-V": 196.9, "PBE0-D3(BJ)": 191.6, "r²SCAN-D4": 184.5, "ωB97M(2)": 198.9, "CCSD(T)": 196.8}, "agreement": "The 5 values agree on its sign. They span 14 kJ/mol, or 7% of ωB97M-V's.", "its_parts_kJ_per_mol": {"ωB97M-V electronic energy": 210.8, "spin–orbit shift": 0.0, "PBE0-D3(BJ) zero-point energy": -12.3, "heating to 298 K": -1.6}, "PBE0-D3(BJ)_entropy_at_298_K_J_per_mol_K": -16, "ωB97M-V_Gibbs_energy_at_1_bar_kJ_per_mol": {"298 K": 202, "500 K": 204, "700 K": 207}, "D3(BJ)_dispersion's_part_of_PBE0's_value_kJ_per_mol": -1.6}, "saddle_in_PBE0-D3(BJ)": {"imaginary_wavenumber_cm⁻¹": 904, "breaking": [{"bond": "C–H", "length_Å": 1.661, "order": 0.33}, {"bond": "Ga–C", "length_Å": 2.091, "order": 0.51}], "forming": [{"bond": "Ga–H", "length_Å": 1.668, "order": 0.49}], "moving_hydrogen's_intrinsic_charge_e": -0.07, "centre's_intrinsic_charge_e": 0.7, "atoms_Å": "Ga 0.000 0.000 0.000; C -0.148 0.831 -2.880; C 0.884 0.560 -1.810; C 1.926 1.637 -1.617; C 1.283 -0.794 -1.601; H -0.686 1.760 -2.684; H 0.335 0.931 -3.858; H -0.892 0.036 -2.947; H 1.465 2.596 -1.376; H 2.620 1.401 -0.809; H 2.507 1.774 -2.536; H 0.708 -1.496 -0.209; H 2.288 -1.016 -1.258; H 0.805 -1.592 -2.160; Cl 0.905 0.950 1.685; Cl -2.118 -0.224 -0.155"}}, "rates": {"method": "Transition-state theory for this one path, with no tunnelling or recrossing. It's capped where the step or its reverse would outrun the collisions of hard spheres 5 Å across. It's the forward rate alone, in the high-pressure limit, so a small molecule at a reactor's pressure can be far slower, and a surface far faster. The rates aren't checked against measurements, and an error of 10 kJ/mol changes one 8-fold at 300 °C. The methods share their entropies, whose error can be tenfold too, and isn't in the spread.", "200 °C": {"log10_of_the_rate_per_s": {"ωB97M-V": -9.5, "PBE0-D3(BJ)": -8.9, "r²SCAN-D4": -8.2, "ωB97M(2)": -9.7, "CCSD(T)": -9.5}, "spread_across_methods_in_powers_of_ten": 1.6, "in_ωB97M-V": {"set_by": "the saddle", "ΔH_kJ_per_mol": 196, "log10_of_the_prefactor_of_exp(−ΔH/RT)_per_s": 12.2}}, "300 °C": {"log10_of_the_rate_per_s": {"ωB97M-V": -5.6, "PBE0-D3(BJ)": -5.1, "r²SCAN-D4": -4.5, "ωB97M(2)": -5.8, "CCSD(T)": -5.6}, "spread_across_methods_in_powers_of_ten": 1.3, "in_ωB97M-V": {"set_by": "the saddle", "ΔH_kJ_per_mol": 196, "log10_of_the_prefactor_of_exp(−ΔH/RT)_per_s": 12.2}}, "400 °C": {"log10_of_the_rate_per_s": {"ωB97M-V": -2.9, "PBE0-D3(BJ)": -2.5, "r²SCAN-D4": -1.9, "ωB97M(2)": -3.0, "CCSD(T)": -2.9}, "spread_across_methods_in_powers_of_ten": 1.1, "in_ωB97M-V": {"set_by": "the saddle", "ΔH_kJ_per_mol": 196, "log10_of_the_prefactor_of_exp(−ΔH/RT)_per_s": 12.3}}}, "species": [{"species": "Ga(tBu)Cl2", "name": "(tert-butyl)dichlorogallium", "formula": "C4H9Cl2Ga", "spin": "singlet", "starts_relaxed": {"by the learned potential": 24, "by DFT, until clearly higher": 1}, "in_PBE0-D3(BJ)": {"bonds_to_the_centre": [{"ligand": "tBu", "count": 1, "distances_Å": {"Ga–C": 1.971}, "bond_order": 0.81, "relaxed_force_constant_N_per_m": 210, "ligand's_intrinsic_charge_e": -0.16}, {"ligand": "Cl", "count": 2, "distances_Å": {"Ga–Cl": 2.137}, "bond_order": 0.98, "relaxed_force_constant_N_per_m": 229, "ligand's_intrinsic_charge_e": -0.32}], "angles_degrees": {"C–Ga–Cl": [122, 125], "Cl–Ga–Cl": [114]}, "centre's_charge_e": {"intrinsic": 0.8, "Bader": 1.44}, "dipole_moment_D": 3.36, "highest_filled_level_eV": -7.89, "orbital_gap_eV": 6.72, "zero_point_energy_kJ_per_mol": 324.3, "entropy_at_298_K_J_per_mol_K": 429, "strongest_harmonic_infrared_bands_[cm⁻¹,km/mol]": [[393, 55], [422, 98], [3020, 95], [3090, 29], [3121, 44]], "atoms_Å": "Ga 0.000 0.000 0.000; C -0.080 0.301 -2.810; C 0.931 -0.088 -1.735; C 2.112 0.871 -1.736; C 1.395 -1.524 -1.953; H -0.430 1.330 -2.698; H 0.394 0.225 -3.796; H -0.951 -0.358 -2.814; H 1.804 1.904 -1.564; H 2.850 0.614 -0.974; H 2.614 0.831 -2.711; H 0.565 -2.232 -1.921; H 2.136 -1.835 -1.213; H 1.865 -1.607 -2.940; Cl 0.427 1.421 1.538; Cl -1.591 -1.347 0.486"}}, {"species": "GaHCl2", "name": "dichlorohydridogallium", "formula": "HCl2Ga", "spin": "singlet", "starts_relaxed": {"by the learned potential": 16, "by DFT, until clearly higher": 3}, "in_PBE0-D3(BJ)": {"bonds_to_the_centre": [{"ligand": "H", "count": 1, "distances_Å": {"Ga–H": 1.528}, "bond_order": 0.89, "relaxed_force_constant_N_per_m": 253, "ligand's_intrinsic_charge_e": -0.14}, {"ligand": "Cl", "count": 2, "distances_Å": {"Ga–Cl": 2.119}, "bond_order": 1.0, "relaxed_force_constant_N_per_m": 253, "ligand's_intrinsic_charge_e": -0.31}], "angles_degrees": {"Cl–Ga–Cl": [115], "Cl–Ga–H": [122]}, "centre's_charge_e": {"intrinsic": 0.76, "Bader": 1.45}, "dipole_moment_D": 1.77, "highest_filled_level_eV": -9.17, "orbital_gap_eV": 7.42, "zero_point_energy_kJ_per_mol": 24.7, "entropy_at_298_K_J_per_mol_K": 300, "strongest_harmonic_infrared_bands_[cm⁻¹,km/mol]": [[135, 7], [412, 23], [440, 158], [607, 68], [2084, 72]], "atoms_Å": "Ga 0.000 0.000 0.000; H 0.403 -0.931 -1.143; Cl -0.056 2.107 -0.217; Cl -0.547 -0.722 1.916"}}, {"species": "Me2C=CH2", "name": "isobutene", "formula": "C4H8", "smiles": "C=C(C)C", "spin": "singlet"}], "run_times": ["search over shapes, conformers and spins, with the learned potential OrbMol-v2, 3 runs (4 to 16 atoms): 16 to 58 s each on 4 vCPUs (AMD EPYC, Intel Xeon).", "PBE0-D3(BJ) relaxations and vibrations, in the DFT code (16 atoms): 153 s on 8 vCPUs (AMD EPYC).", "single points in four functionals, with PBE0's charges and bond orders, in the DFT code, 2 runs (16 atoms): 114 to 121 s each on 8 vCPUs (AMD EPYC).", "PBE0-D3(BJ) relaxations and vibrations, in the DFT code, 2 runs (4 to 12 atoms): 16 to 82 s each on 4 vCPUs (AMD EPYC).", "single points in four functionals, with PBE0's charges and bond orders, in the DFT code, 2 runs (4 to 12 atoms): 36 to 53 s each on 4 vCPUs (AMD EPYC).", "CCSD(T) in a triple-zeta basis, and MP2 in a quadruple-zeta one, in the DFT code, 2 runs (16 atoms): 193 to 253 s each on 16 vCPUs (AMD EPYC).", "CCSD(T) in a triple-zeta basis, and MP2 in a quadruple-zeta one, in the DFT code, 2 runs (4 to 12 atoms): 11 to 16 s each on 8 vCPUs (AMD EPYC).", "search for the saddle point, with the learned potential OrbMol-v2 (16 atoms): 116 s on 4 vCPUs (AMD EPYC).", "PBE0-D3(BJ) saddle search and vibrations, in the DFT code (16 atoms): 300 s on 8 vCPUs (AMD EPYC)."]}